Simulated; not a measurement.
{"subject": "Diffusion of one Ir adatom on bare RuO₂(110)", "series": ["Adatoms on bare RuO₂(110), in which the adatom changes", "Ir adatoms on bare faces of compounds and semiconductors, in which the substrate changes"], "substrate": "The cell has Ru₃₆O₇₂ and one adatom, in 11.25 × 11.25 Å at 112°, and is 24.3 Å high. The slab was cut from the bulk crystal, with 3 trilayers. The lowest is held at the bulk's places. Its lattice constants are r²SCAN+rVV10's. This slab's lowest state is magnetic in r²SCAN+rVV10, and more weakly so in RPBE, which wasn't checked against a measurement. In rev-vdW-DF2 the slab's moments of over 0.3 μB are all parallel. The clean slab was relaxed in each semilocal method, also from one random shake, which found nothing lower by over 0.02 eV.", "method": {"rev-vdW-DF2": "Plane-wave PAW in the DFT code, with a cutoff of 510 eV (the middle of a smooth one), 3 × 3 k-points centred on Γ, Gaussian smearing of 0.15 eV extrapolated to zero, and a dipole correction. Spin is collinear, with a free moment. Each site and saddle is converged to 0.03 eV/Å on DFT's own forces, and each saddle's DFT curvature along its path is negative or nearly zero, unless a doubt says otherwise. Forces had an SCF tolerance of 1e-6 eV an atom, which is looser than the default. Each energy had the default, and the program's search for lower electronic states. In a magnetic slab that search keeps the order of the slab's moments.", "r²SCAN+rVV10": "Converged in the same way in the same cell, with a cutoff of 570 eV. rev-vdW-DF2's points didn't give its barriers, so it had a search of its own, from those paths.", "RPBE": "Converged in the same way in the same cell, with a cutoff of 510 eV. rev-vdW-DF2's points didn't give its barriers, so it had a search of its own, from those paths.", "search": "The learned potential PET-MAD-S v1.6.0 and then PET-OMAD-S v1.0.0, corrected to this case's 209 rev-vdW-DF2 points, proposed the structures. From 11 unlike places it found 8 sites and traced 26 paths between sites. Exchange with the surface's atoms isn't covered. Every energy here is DFT's, but which sites a saddle joins, and the stability of each point in other directions, rest on that corrected potential.", "left_out": "The energies have no zero-point or thermal part, and no spin–orbit coupling. The cell is neutral, and the surface has no defects but those named."}, "known_errors": ["Against 87 measured barriers on flat faces, mostly of metals, r²SCAN+rVV10's median error is 26% (0.08 eV), more often too high than too low, which misses our mark of 20%. Between cases that share an adatom or a substrate and differ by over 0.1 eV, it has the right order in 169 of 186 pairs, with a mean error of 47% of the mean difference. The measurements have errors too, and those of different laboratories sometimes differ severalfold. Only 9 of them aren't on metals (Ge(001), Si(001), TiO2(110), graphene), and there the median error is 31% (0.09 eV), or 26% in PBEsol.", "Against 26 measured adsorption energies of metal atoms, nearly all on metals, r²SCAN+rVV10's median error is 26% (0.53 eV; always guessing the measured median gives 15%), and it binds too strongly in 21. That misses our mark of 10%.", "A harder search from other starts, begun on another potential, was made for 19 random cases of this sort (4 slower ones, on the less symmetric faces above all, had not ended, and may do worse). It changed 1 of 18 barriers by over 0.03 eV (+0.12 eV), and 3 more had a value in only one of the searches. Rearranged structures are only met by chance, and it met one over 0.1 eV below the usual search's lowest in 4 of those cases. In one its lowest site was 0.1 eV (3%) lower.", "Thicker or wider slabs of this sort weren't tried with an adatom."], "meanings": "An adsorption energy is from the clean slab and the free atom, and is negative where the atom binds. A barrier for hopping is the highest saddle on the lowest route that was found from the adatom's lowest site to a copy of it, less that site's energy. A structure counts as rearranged, and not as a site, if an atom of the slab has left its place, or if the adatom lies over 2 Å below where it would touch the slab from above (by covalent radii).", "doubts": ["Some of these results are doubtful; see the notes after them."], "energies_eV": {"barrier for hopping, in the easiest direction": {"rev-vdW-DF2": 1.46, "r²SCAN+rVV10": 1.253}, "adsorption energy": {"rev-vdW-DF2": -5.253, "r²SCAN+rVV10": -4.404}, "adsorption energy in the rearranged structure": {"rev-vdW-DF2": -5.643}}, "not_found": ["RPBE has no barrier for hopping in the easiest direction, as its search was stopped before it had converged both the site and the saddle.", "rev-vdW-DF2 has no barrier for hopping in any other direction, as it didn't converge on a saddle at the top of the path.", "r²SCAN+rVV10 has no barrier for hopping in any other direction, as its search was stopped before it had converged both the site and the saddle.", "The barrier for hopping in any other direction isn't given in RPBE, as RPBE's lowest route runs below the site from which it starts, by 0.57 eV on the corrected potential, so the atom may be trapped on the way. That route's top lies 1.62 eV above the site.", "The adsorption energy isn't given in RPBE. Near rev-vdW-DF2's site it converged to -4.27 eV, in a structure that its search didn't count as a site, and the lowest one that it did count has -3.66 eV."], "agreement_between_methods": ["The barrier for hopping spans 0.207 eV among these 2 methods, or 15% of their mean size.", "The adsorption energy spans 0.849 eV among these 2 methods, or 18% of their mean size.", "They agree on the sign of each energy that more than one of them gives."], "routes_in_rev-vdW-DF2": {"barrier for hopping, in the easiest direction": "The route runs along the [001] rows. On the corrected potential the route has 1 move, of 3.1 Å, and advances by (-2.6, 1.7) Å."}, "sites_and_saddles_in_rev-vdW-DF2": {"lowest site": {"nearest_neighbours_A": "2 O at 1.83, 1 O at 2.02, 1 O at 2.09, 1 Ru at 2.46", "height_over_the_clean_slab's_outermost_atom_A": 0.1, "most_displaced_atom_of_the_slab": "O, by 1.35 Å, with its neighbours 1 Ir at 2.02, 1 Ru at 2.14, 1 Ru at 2.16 Å", "adatom's_Bader_charge_e": 1.39, "adatom's_Hirshfeld_moment_muB_along_the_top_layer's": 0.0, "change_in_the_work_function_eV": 0.17, "atoms_around_the_adatom_A": "Ir 0.00 0.00 0.00; O -1.46 1.10 0.07; O 1.56 -0.95 0.09; O -1.13 -1.67 0.08; O 1.13 1.66 -0.59; Ru -0.43 -0.61 -2.34; O 1.46 -0.93 -2.52; O -1.40 1.04 -2.52; Ru 2.74 -1.72 -1.16; Ru -2.63 1.92 -1.13; Ru -2.71 -1.62 -1.39; Ru -0.54 -3.13 -1.38; Ru 3.05 1.80 -1.34; Ru 0.51 3.51 -1.34; O 1.49 -3.23 -1.31; O -3.57 0.21 -1.31; O 3.78 -0.07 -1.20; O -1.49 3.50 -1.18"}, "saddle of the hop in the easiest direction": {"energy_over_the_lowest_site_eV": 1.46, "nearest_neighbours_A": "1 O at 1.95, 1 O at 2.15, 1 Ru at 2.40", "height_over_the_clean_slab's_outermost_atom_A": 0.75, "most_displaced_atom_of_the_slab": "O, by 0.31 Å", "adatom's_Bader_charge_e": 0.46, "adatom's_Hirshfeld_moment_muB_along_the_top_layer's": -0.7, "change_in_the_work_function_eV": -0.29, "adatom's_rough_share_of_the_motion_along_the_path": 0.5, "atoms_around_the_adatom_A": "Ir 0.00 0.00 0.00; O -0.50 -1.81 -0.53; O -0.81 0.45 -1.94; Ru 1.25 0.57 -1.97; Ru -1.91 -1.23 -1.91; O 1.85 -1.31 -2.01; O 0.58 2.45 -1.88; O -3.16 -0.31 -0.80; Ru -1.37 2.33 -2.05; Ru 0.70 -2.86 -1.86; O 3.17 0.69 -1.88; O -0.58 -2.04 -3.18; O 1.22 0.64 -3.93"}, "other site 1": {"energy_over_the_lowest_site_eV": 0.499, "nearest_neighbours_A": "2 O at 1.84, 1 O at 1.96, 1 O at 2.37, 1 Ru at 2.50", "height_over_the_clean_slab's_outermost_atom_A": 0.23, "most_displaced_atom_of_the_slab": "Ru, by 1.24 Å, with its neighbours 1 O at 1.92, 2 O at 1.95, 1 O at 2.17, 1 Ir at 2.50, 2 Ru at 2.79, 2 Ru at 3.03 Å", "adatom's_Bader_charge_e": 1.29, "adatom's_Hirshfeld_moment_muB_along_the_top_layer's": -0.01, "change_in_the_work_function_eV": -0.19, "atoms_around_the_adatom_A": "Ir 0.00 0.00 0.00; O -1.60 0.91 0.02; O 1.44 -1.15 0.03; O 1.06 1.57 -0.51; O -1.28 -1.89 -0.63; Ru -0.66 -0.98 -2.20; O -1.57 0.69 -2.63; O 1.22 -1.20 -2.63; Ru 2.52 -1.99 -1.26; Ru -2.78 1.61 -1.26; Ru 0.41 3.24 -1.49; Ru 2.86 1.58 -1.49; O -1.60 3.16 -1.38; O 3.53 -0.32 -1.38; Ru -3.18 -1.94 -1.47; Ru -0.62 -3.67 -1.47; O -3.84 -0.05 -1.34; O 1.37 -3.58 -1.34"}, "rearranged structure": {"energy_over_the_lowest_site_eV": -0.39, "nearest_neighbours_A": "1 O at 1.85, 1 O at 2.01, 1 Ru at 2.40, 1 Ru at 2.41, 1 Ru at 2.61", "height_over_the_clean_slab's_outermost_atom_A": 0.22, "most_displaced_atom_of_the_slab": "O, by 2.42 Å, with its neighbours 1 Ir at 1.85, 1 Ru at 1.96 Å", "adatom's_Bader_charge_e": 0.6, "adatom's_Hirshfeld_moment_muB_along_the_top_layer's": 0.0, "change_in_the_work_function_eV": 0.12, "atoms_around_the_adatom_A": "Ir 0.00 0.00 0.00; O -0.39 1.74 0.50; O 0.09 -2.01 -0.16; Ru 1.84 0.41 -1.49; Ru -1.38 -1.36 -1.44; Ru -0.67 2.09 -1.41; O -2.58 -0.49 -0.10; O 1.27 2.26 -1.49; O 2.46 -1.49 -1.41; O 0.05 -2.21 -2.63; O -2.67 1.98 -1.35; Ru 1.36 -3.08 -1.35; O -2.56 -0.47 -2.70; O 1.80 0.37 -3.40; Ru -3.78 0.37 -1.29; O -2.32 -3.03 -1.36; O -0.77 2.12 -3.37; O 3.79 0.50 -1.37"}}, "in_the_other_searches": {"r²SCAN+rVV10": {"lowest site": {"nearest_neighbours_A": "2 O at 1.84, 1 O at 1.98, 1 O at 2.16, 1 Ru at 2.40", "size_of_the_adatom's_moment_muB": 0.46}, "saddle of the easiest hop": {"nearest_neighbours_A": "1 O at 1.80, 1 O at 2.27, 1 Ru at 2.33", "size_of_the_adatom's_moment_muB": 0.72}}, "RPBE": {"lowest site": {"nearest_neighbours_A": "2 O at 1.85, 1 O at 1.96, 1 O at 2.43, 1 Ru at 2.52", "size_of_the_adatom's_moment_muB": 0.01}}}, "clean_surface": {"work_function_eV": {"rev-vdW-DF2": 5.67, "r²SCAN+rVV10": 5.67, "RPBE": 5.34}, "top_layer's_d_band_centre_from_the_Fermi_level_eV": {"rev-vdW-DF2": {"Ru": -1.2}}, "largest_Hirshfeld_moment_of_an_atom_muB": {"rev-vdW-DF2": 0.47, "r²SCAN+rVV10": 1.47, "RPBE": 0.63}}, "free_atom": {"moment_muB": {"rev-vdW-DF2": 3.0, "r²SCAN+rVV10": 3.0, "RPBE": 3.0}}, "notes_on_the_results": {"doubts": ["The search in rev-vdW-DF2, r²SCAN+rVV10 and RPBE ended with a site or path that DFT hadn't converged and that might change a barrier.", "In r²SCAN+rVV10 the routes are those of an earlier round of the search. The last round's corrected potential lost one of them, or put its site or top at a point that DFT hadn't converged, within 0.1 eV.", "rev-vdW-DF2 converged on a lower saddle than the one given, which the search's last paths don't include, so it may have missed a lower route.", "The search met a structure in which the atom has gone beneath the surface, or displaced or reacted with its atoms, and which is 0.39 eV lower in rev-vdW-DF2, 0.84 eV lower in r²SCAN+rVV10 and 0.60 eV lower in RPBE. So any barriers are those of a metastable adatom, and the barrier to that structure, which wasn't calculated, may be lower.", "In rev-vdW-DF2, r²SCAN+rVV10 and RPBE a path between sites that is lower than the hop leads down into a rearranged structure, on the corrected potential. It wasn't counted as a hop, so the atom may well sink or react before it hops, and no rates are given."]}, "run_times": ["r²SCAN+rVV10 relaxation of a clean slab (108 atoms): 1,003 s on 16 vCPUs (AMD EPYC).", "rev-vdW-DF2 relaxation of a clean slab, 2 runs (108 atoms): 111 to 1,212 s each on 16 vCPUs (AMD EPYC).", "search for sites and paths on the learned potential PET-MAD-S v1.6.0 (109 atoms): 1,795 s on 8 vCPUs (Intel Xeon).", "rev-vdW-DF2 single points that steer the search in the DFT code, 13 runs (109 atoms): 440 to 960 s each on 16 vCPUs (AMD EPYC, AMD EPYC 9755, Intel Xeon).", "search for sites and paths on the learned potential PET-OMAD-S v1.0.0, corrected to the DFT points so far, 4 runs (109 atoms): 1,480 to 12,613 s each on 8 vCPUs (AMD EPYC, Intel Xeon).", "rev-vdW-DF2 points that settle a minimum, and its search for lower states, in the DFT code, 4 runs (109 atoms): 1,931 to 5,463 s each on 16 vCPUs (AMD EPYC, Intel Xeon, Intel Xeon 6975P-C).", "rev-vdW-DF2 points that settle a saddle, and its search for lower states, in the DFT code, 12 runs (109 atoms): 762 to 5,475 s each on 16 vCPUs (AMD EPYC, Intel Xeon).", "search for sites and paths on the learned potential PET-OMAD-S v1.0.0, corrected to the DFT points so far, 22 runs (109 atoms): 2,916 to 10,867 s each on 16 vCPUs (AMD EPYC, Intel Xeon).", "rev-vdW-DF2 points that settle a saddle, and its search for lower states, in the DFT code, 11 runs (109 atoms): 71 to 420 s each on one H100.", "rev-vdW-DF2 single points that steer the search in the DFT code, 2 runs (109 atoms): 38 to 39 s each on one H100.", "rev-vdW-DF2 points that settle a minimum, and its search for lower states, in the DFT code (109 atoms): 67 s on one H100.", "rev-vdW-DF2 single point of a clean slab, with the search for lower states, in the DFT code (108 atoms): 572 s on 16 vCPUs (AMD EPYC).", "rev-vdW-DF2 states of a free atom in the DFT code (1 atoms): 81 s on 8 vCPUs (AMD EPYC).", "r²SCAN+rVV10 single point of a clean slab, with the search for lower states, in the DFT code (108 atoms): 760 s on 16 vCPUs (AMD EPYC).", "r²SCAN+rVV10 states of a free atom in the DFT code (1 atoms): 242 s on 8 vCPUs (AMD EPYC).", "r²SCAN+rVV10 points that settle a minimum, and its search for lower states, in the DFT code, 2 runs (109 atoms): 130 to 164 s each on one H100.", "r²SCAN+rVV10 points that settle a saddle, and its search for lower states, in the DFT code, 15 runs (109 atoms): 79 to 335 s each on one H100.", "r²SCAN+rVV10 single points that steer the search in the DFT code, 13 runs (109 atoms): 23 to 62 s each on one H100.", "RPBE relaxation of a clean slab, 2 runs (108 atoms): 69 to 677 s each on 16 vCPUs (AMD EPYC, Intel Xeon).", "RPBE single point of a clean slab, with the search for lower states, in the DFT code (108 atoms): 372 s on 16 vCPUs (AMD EPYC).", "RPBE states of a free atom in the DFT code (1 atoms): 68 s on 8 vCPUs (AMD EPYC).", "RPBE points that settle a minimum, and its search for lower states, in the DFT code, 5 runs (109 atoms): 53 to 176 s each on one H100.", "RPBE points that settle a saddle, and its search for lower states, in the DFT code, 9 runs (109 atoms): 67 to 279 s each on one H100.", "RPBE single points that steer the search in the DFT code, 17 runs (109 atoms): 23 to 62 s each on one H100."]}